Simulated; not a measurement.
{"compound": "Yb(C11H24N3)(C5H5)2", "formula": "C21H34N3Yb", "g_per_mol": 501.6, "ligands_with_charges_guessed_from_their_bond_lengths": {"C11H24N3": "CC(C)[N-]C(=NC(C)(C)C)NC(C)C, bound by 2 N", "C5H5": "c1cc[cH-]c1, bound by 5 C"}, "crystal": "The start is a measured structure (at 298 K, 2004, doi:10.1021/om049866u; COD 4063068). As it's used here, it's in Pbca and is made of molecules, with 8 C21H34N3Yb in a primitive cell.", "method": "Plane-wave PAW DFT in VASP 6.6.1, at 520 eV, without spin–orbit coupling. rev-vdW-DF2 relaxed the crystal, with its cell and in its starting symmetry unless a mode at Γ proved clearly unstable, and the free molecule. r²SCAN-D4, r²SCAN+rVV10 and, in all but the dearest crystals, PBE0-D4 are single points on those structures. The compound is taken to stay this crystal and to evaporate whole: melting, other crystal forms, the loss of a ligand and decomposition weren't calculated, so a value doesn't show that it can be sublimed. Each molecule is in a cube that keeps it over 9 Å from its images, with a dipole correction. The crystal's k-mesh is 2×1×1 for its energies, in a primitive cell of 10.8×14.8×25.9 Å, and repeats over at least 10.5 Å for its relaxation. PBE0's exact exchange is cut off at 7 Å in both phases. No larger or smaller molecule was tried in the vapour. Its vibrations weren't calculated, so it has no vapour pressure, and the crystal's stability is untested.", "known_errors": ["In a check against measurements, rev-vdW-DF2 met our marks for enthalpies and temperatures, but missed our mark for changes between like compounds. They're mostly halides, carbonyls, cyclopentadienyls and β-diketonates, with no amide or alkoxide. Some vibrations, single points and gases' shapes were redone after its first scores.", "On 69 measured crystals the enthalpy's mean error was 13% in rev-vdW-DF2, 13% in r²SCAN-D4, 19% in r²SCAN+rVV10 and 11% in PBE0-D4, with biases of +8%, +3%, +17% and +3%. Part of that is the measurements', as two of one compound differ by 13% on average, in the 39 that have several. In rev-vdW-DF2 the change between 92 like pairs was off by 14 kJ/mol (81% of its mean size), with the right sign in 40 of the 53 changes of 10 kJ/mol or more.", "On 29, the kelvins at which a measured pressure is reached were off by 8%, 12%, 8% and 12%, in that order of methods, and the pressures by a mean 1.0, 1.6, 1.0 and 1.7 powers of ten. For the 16 metal-organics, hypothetical packings included, log10 of the calculated pressure over the measured one averaged +1.2, +1.9, +0.1 and +2.4, and 9 M(acac)3's entropies of sublimation were 12 to 20% too high, which r²SCAN+rVV10's high enthalpies offset.", "Hypothetical packings were off by 24% in 25 enthalpies and 15% in 6 temperatures, in rev-vdW-DF2. The worst temperature, ZrBr4's, was off by -44%.", "A second DFT program, our DFT code, repeated 44 early crystals' static energies on the same structures. It differed by a mean 1.5% in r²SCAN+rVV10, but was always lower in rev-vdW-DF2: by 4 to 7% for compounds with carbon, and by up to 18% for halides.", "In small crystals, 680 eV (six tested) or finer grids (five) moved the static energies by 0.6% at most. Another 3 Å on the least vacuum and the mesh's least repeat (eleven) moved them by up to 0.3%, or 2% in SbI3. A larger cell for the vibrations moved six crystals' entropies by up to 1.6%, and their lowest optical modes by up to 7%, but in 39 whose first cell had forces of over 0.04 eV/Å it moved the entropy by up to 6%, and in 17 of those a low mode by 10 to 58%. ", "For a random 30 early molecules of over 35 atoms, a longer search of the gas's shapes, from another seed, gained at most 0.6 kJ/mol (0.3% of the static energy). "], "spin": {"net_unpaired_electrons": "0", "about": "No other spin of the crystal's own molecule was calculated. The 4f shell of Yb is held in the core, and isn't counted."}, "sublimation": [{"change": "Yb(C11H24N3)(C5H5)2, crystal → Yb(C11H24N3)(C5H5)2, gas", "static_energy_kJ_per_mol": {"rev-vdW-DF2": 139.2, "r²SCAN-D4": 120.9, "r²SCAN+rVV10": 143.4, "PBE0-D4": 115.8, "range": "27.6 kJ/mol, 21% of their mean size"}, "enthalpy_at_298_K_kJ_per_mol_guessed_as_2RT_less": {"rev-vdW-DF2": 134.2, "r²SCAN-D4": 115.9, "r²SCAN+rVV10": 138.4, "PBE0-D4": 110.8, "range": "27.6 kJ/mol, 22% of their mean size"}}], "parts_of_the_first_static_energy_kJ_per_mol": {"parting_the_rigid_molecules_in_rev-vdW-DF2": 143.8, "their_relaxing_in_the_gas_in_rev-vdW-DF2": -4.7, "the_D4_term_of_r²SCAN-D4": 80.1, "the_D4_term_of_PBE0-D4": 127.0}, "in_rev-vdW-DF2": {"mean_bonds_Å": {"measured": {"Yb–N": 2.254, "Yb–C": 2.609}, "relaxed_crystal": {"Yb–N": 2.252, "Yb–C": 2.622}, "gas": {"Yb–N": 2.267, "Yb–C": 2.616}}, "crystal": {"density_g_per_cm3": 1.604, "short_contacts_between_molecules_Å": {"C···H": 2.69, "H···H": 2.13, "C···C": 3.49}, "space_group": "Pbca", "hall_symbol": "-P 2ac 2ab", "cell_Å_and_degrees": [10.816, 14.829, 25.9, 90.0, 90.0, 90.0], "fractional_sites": "Yb 0.1122 0.1393 0.3572; N 0.8068 0.0202 0.4194; N 0.9644 0.1355 0.4185; N 0.9732 0.0265 0.3580; C 0.6660 0.1462 0.3945; C 0.5881 0.0038 0.4370; C 0.9443 0.1155 0.5138; C 0.0167 0.2609 0.4740; C 0.8034 0.9688 0.2999; C 0.9363 0.8605 0.3510; C 0.0271 0.9504 0.2798; C 0.6941 0.0714 0.4334; C 0.9325 0.1787 0.4672; C 0.9321 0.9531 0.3240; C 0.9120 0.0604 0.3991; C 0.2604 0.0151 0.3946; C 0.2561 0.0849 0.4319; C 0.3209 0.0492 0.3499; C 0.3138 0.1625 0.4102; C 0.3549 0.1399 0.3598; C 0.1722 0.2702 0.2932; C 0.0890 0.3086 0.3295; C 0.1061 0.2057 0.2635; C 0.9707 0.2690 0.3215; C 0.9810 0.2055 0.2809; H 0.7848 0.9622 0.4004; H 0.6407 0.1171 0.3568; H 0.7467 0.1905 0.3890; H 0.5877 0.1873 0.4079; H 0.5014 0.0375 0.4480; H 0.5719 0.9716 0.3991; H 0.6084 0.9510 0.4657; H 0.8871 0.0548 0.5094; H 0.9158 0.1504 0.5494; H 0.0409 0.0936 0.5189; H 0.1139 0.2394 0.4783; H 0.9908 0.2995 0.5087; H 0.0103 0.3063 0.4405; H 0.7265 0.9629 0.3276; H 0.7871 0.9184 0.2694; H 0.7986 0.0366 0.2824; H 0.9110 0.8070 0.3234; H 0.8735 0.8553 0.3844; H 0.0306 0.8471 0.3652; H 0.0084 0.8943 0.2531; H 0.1209 0.9417 0.2958; H 0.0251 0.0138 0.2575; H 0.7076 0.1015 0.4720; H 0.8359 0.2046 0.4661; H 0.2216 0.9478 0.3992; H 0.2146 0.0803 0.4701; H 0.3402 0.0116 0.3146; H 0.3248 0.2277 0.4291; H 0.4042 0.1843 0.3334; H 0.2697 0.2868 0.2888; H 0.1112 0.3605 0.3578; H 0.1441 0.1646 0.2324; H 0.8868 0.2843 0.3431; H 0.9065 0.1638 0.2657"}, "gas": {"Yb(C11H24N3)(C5H5)2": {"search": "The learned potential OrbMol-v2 relaxed 48 shaken starts, with any groups turned, and no other isomer tried. DFT relaxed the shape that it has in the crystal's start, and the potential's lowest. The second ended lower, by 1.5 kJ/mol. One ring was then turned halfway to its next atom and it was relaxed again, which gained under 0.3 kJ/mol, if anything.", "ligand_atoms_at_bonding_distance": "Yb has 10 C and 2 N", "dipole_D": 4.11, "structure_Å": "Yb -0.592 0.594 0.539; N 2.011 -1.886 -1.406; N 0.081 -1.505 -0.006; N 1.115 0.285 -0.916; C 0.467 -3.103 -2.944; C 2.949 -3.588 -2.851; C 1.162 -3.204 1.458; C -1.348 -2.972 1.285; C 1.829 0.631 -3.309; C 3.445 1.039 -1.386; C 1.472 2.511 -1.736; C 1.712 -3.174 -2.056; C -0.017 -2.852 0.539; C 1.966 1.056 -1.830; C 1.074 -1.060 -0.799; C -0.216 2.372 2.412; C 1.082 1.913 2.066; C -0.906 1.298 3.037; C 1.195 0.558 2.467; C -0.033 0.180 3.071; C -2.917 1.789 0.397; C -3.179 0.399 0.282; C -2.195 2.197 -0.753; C -2.639 -0.048 -0.955; C -2.030 1.059 -1.593; H 2.717 -1.361 -1.914; H -0.403 -2.739 -2.375; H 0.225 -4.098 -3.349; H 0.634 -2.416 -3.789; H 3.834 -3.649 -2.200; H 2.794 -4.571 -3.316; H 3.156 -2.864 -3.657; H 2.123 -3.093 0.934; H 1.078 -4.242 1.818; H 1.173 -2.535 2.333; H -1.395 -2.247 2.114; H -1.469 -3.981 1.708; H -2.193 -2.775 0.609; H 0.765 0.577 -3.587; H 2.283 -0.346 -3.534; H 2.319 1.372 -3.960; H 3.523 1.380 -0.342; H 4.048 1.710 -2.018; H 3.904 0.039 -1.437; H 2.100 3.179 -2.345; H 1.507 2.862 -0.692; H 0.435 2.589 -2.094; H 1.552 -3.936 -1.274; H -0.054 -3.604 -0.274; H -0.610 3.373 2.243; H 1.862 2.500 1.585; H -1.920 1.331 3.431; H 2.063 -0.082 2.321; H -0.259 -0.793 3.504; H -3.208 2.428 1.228; H -3.717 -0.213 1.006; H -1.852 3.209 -0.965; H -2.672 -1.065 -1.339; H -1.526 1.040 -2.557"}}}, "run_times": ["r²SCAN single point on a molecule, to choose its spin, in VASP (59 atoms): 73 s on 16 vCPUs (AMD EPYC).", "rev-vdW-DF2 relaxation of a crystal and its cell in VASP, 2 runs (472 atoms): 4,523 to 10,817 s each on 32 vCPUs (AMD EPYC).", "single points on a crystal, up to r²SCAN+rVV10, in VASP (472 atoms): 3,546 s on 32 vCPUs (AMD EPYC).", "single points on a crystal, up to PBE0, in VASP (472 atoms): 16,501 s on 32 vCPUs (AMD EPYC).", "rev-vdW-DF2 single point on a molecule in its crystal's shape, in VASP (59 atoms): 142 s on 16 vCPUs (AMD EPYC).", "a search of a molecule's shapes, with the learned potential OrbMol-v2 (59 atoms): 455 s on 8 vCPUs (Intel Xeon).", "rev-vdW-DF2 relaxation of a molecule in VASP, 3 runs (59 atoms): 830 to 2,183 s each on 16 vCPUs (AMD EPYC, Intel Xeon).", "single points on a molecule, up to r²SCAN+rVV10, in VASP (59 atoms): 375 s on 16 vCPUs (AMD EPYC).", "single points on a molecule, up to PBE0, in VASP (59 atoms): 279 s on 16 vCPUs (AMD EPYC)."]}